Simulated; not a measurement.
{"formula": "Bi2CoTiO6", "space_group": "P2_1/c", "property": "Bader charges", "method": {"name": "r²SCAN+U (U = 2.3 eV on Co and 1.4 eV on Ti), with Bader's analysis of the density", "program": "our DFT code", "known_error": "In our tests on over 100 crystals, our DFT code's and VASP's mean charges of an element differed by 0.01 e in the median, and by about 0.3 e at most, in perchlorates, where our DFT code's match a calculation with all the electrons."}, "notes": ["A Bader charge is not an oxidation state: in a salt it's usually smaller, and in an alloy it also counts how the atoms share the space.", "Our own script averages the atoms' charges, and gives any maximum of the density on a bond between two like atoms of a non-metal or metalloid to those atoms.", "The values leave out spin–orbit coupling.", "The remaining notes are on the crystal's structure and ground state.", "In our tests on oxides, the gap in r²SCAN with a U missed measured ones by 0.5 eV on average, and was about as often too wide as too narrow.", "With spin–orbit coupling a gap in r²SCAN+U is usually too narrow, so it needn't be nearer the real one than the gap without.", "r²SCAN+U can choose the wrong magnetic order, or give one to a crystal that really has none."], "caution": "The crystal's structure or ground state is in some doubt; see the notes after the results.", "structure": {"cell": {"a": 5.443, "b": 5.721, "c": 9.48, "beta": 124.49}, "sites": [["Bi", "4e", 0.239, 0.0501, 0.7483], ["Co", "2a", 0, 0, 0], ["Ti", "2d", 0.5, 0, 0.5], ["O", "4e", 0.1549, 0.1849, 0.4547], ["O", "4e", 0.269, 0.7087, 0.4484], ["O", "4e", 0.3598, 0.033, 0.2571]], "relaxed_in": "r²SCAN+U (U = 2.3 eV on Co and 1.4 eV on Ti)", "starting_structure": "a calculated one from the Open Quantum Materials Database"}, "values": {"mean_charges_e": {"Bi": 1.98, "Co": 1.41, "Ti": 2.35, "O": -1.29}, "mean_basin_volumes_Å3": {"Bi": 16.4, "Co": 9.0, "Ti": 6.8, "O": 12.2}}, "ground_state": {"method": "r²SCAN+U", "program": "our DFT code", "energy_above_hull_meV_per_atom": 35, "magnetic_order": "antiferromagnetic"}, "notes_on_the_results": {"notes": ["The remaining notes are on the crystal's structure and ground state.", "The ground state's band edges weren't searched for again with spin–orbit coupling, so its gap with that may be too wide."]}, "run_times": {"this_property": ["Our DFT code, r²SCAN+U single point with Bader charges (40 atoms, 80 k-points, spin-polarised): 72 s on 16 vCPUs (AMD EPYC)."]}}